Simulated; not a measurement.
{"formula": "HfMo2", "space_group": "Fd-3m", "property": "magnetic order and moments", "units": {"net spin moment": "μB per formula unit"}, "notes": ["The measured volume is a single paper's, mostly at room temperature, and other papers' can differ from it by 1 or 2%.", "A ground state's magnetic order is among collinear orders.", "A ground state's net spin moment is of the spins alone.", "A hybrid's magnetic order is among a few collinear orders from r²SCAN's search.", "The starting structure is a measured one from the Crystallography Open Database, with 6 atoms in the primitive cell.", "Each ground state has the lowest of a few collinear magnetic orders, which needn't be the real crystal's.", "A method without structure_from relaxed the crystal itself. Its time sums all of its runs on this crystal, with any search of magnetic orders. A method with structure_from starts from that ground state, whose runs its time leaves out, and so does one with relaxed_again_from, which then relaxes the crystal by its own method. Runs on elements and free atoms, which many crystals share, are mostly left out too. Machines differ, so like runs' times can differ severalfold. K-points are counted before symmetry."], "calculated": {"the local density approximation": [{"method": "LDA", "program": "our DFT code", "values": {"magnetic order": "none", "net spin moment": 0.0}, "volume_above_measured_percent": -4.0, "vCPU_hours": 0.056, "longest_run": "Our DFT code, LDA relaxation (6 atoms, 7×7×7 k-mesh, 5 steps): 11 s on 4 vCPUs (AMD EPYC)"}], "GGAs": [{"method": "AM05", "program": "VASP 6.6.1", "values": {"magnetic order": "none", "net spin moment": 0.0}, "volume_above_measured_percent": -2.5}, {"method": "BLYP", "program": "our DFT code", "values": {"magnetic order": "none", "net spin moment": 0.0}, "volume_above_measured_percent": 4.7, "vCPU_hours": 0.059, "longest_run": "Our DFT code, BLYP single point (6 atoms, 9×9×9 k-mesh): 9 s on 4 vCPUs (AMD EPYC)"}, {"method": "PBE", "program": "VASP 6.6.1", "values": {"magnetic order": "none", "net spin moment": 0.0}, "volume_above_measured_percent": 1.0}, {"method": "PBE", "program": "our DFT code", "values": {"magnetic order": "none", "net spin moment": 0.0}, "volume_above_measured_percent": 1.2, "vCPU_hours": 0.061, "longest_run": "Our DFT code, PBE single point with band energies (6 atoms, 432 k-points, bands at 72 k-points): 10 s on 4 vCPUs (Intel Xeon)"}, {"method": "PBEsol", "program": "our DFT code", "values": {"magnetic order": "none", "net spin moment": 0.0}, "volume_above_measured_percent": -1.9, "vCPU_hours": 0.057, "longest_run": "Our DFT code, PBEsol relaxation (6 atoms, 7×7×7 k-mesh, 5 steps): 9 s on 4 vCPUs (AMD EPYC)"}, {"method": "PBEsol", "program": "VASP 6.6.1", "values": {"magnetic order": "none", "net spin moment": 0.0}, "volume_above_measured_percent": -2.1}, {"method": "revPBE", "program": "our DFT code", "values": {"magnetic order": "none", "net spin moment": 0.0}, "volume_above_measured_percent": 2.4, "vCPU_hours": 0.058, "longest_run": "Our DFT code, revPBE relaxation (6 atoms, 7×7×7 k-mesh, 5 steps): 9 s on 4 vCPUs (AMD EPYC)"}, {"method": "RPBE", "program": "our DFT code", "values": {"magnetic order": "none", "net spin moment": 0.0}, "volume_above_measured_percent": 2.9, "vCPU_hours": 0.061, "longest_run": "Our DFT code, RPBE relaxation (6 atoms, 7×7×7 k-mesh, 5 steps): 13 s on 4 vCPUs (AMD EPYC)"}], "GGAs with dispersion forces": [{"method": "BEEF-vdW", "program": "VASP 6.6.1", "values": {"magnetic order": "none", "net spin moment": 0.0}, "volume_above_measured_percent": 1.2}, {"method": "optB86b-vdW", "program": "VASP 6.6.1", "values": {"magnetic order": "none", "net spin moment": 0.0}, "volume_above_measured_percent": -0.9}, {"method": "optB88-vdW", "program": "VASP 6.6.1", "values": {"magnetic order": "none", "net spin moment": 0.0}, "volume_above_measured_percent": 0.5}, {"method": "PBE+D3", "program": "our DFT code", "values": {"magnetic order": "none", "net spin moment": 0.0}, "volume_above_measured_percent": -1.6, "vCPU_hours": 0.067, "longest_run": "Our DFT code, PBE+D3 single point with band energies (6 atoms, 432 k-points, bands at 83 k-points): 16 s on 4 vCPUs (Intel Xeon)"}, {"method": "rev-vdW-DF2", "program": "VASP 6.6.1", "values": {"magnetic order": "none", "net spin moment": 0.0}, "volume_above_measured_percent": -0.7}, {"method": "revPBE+D3", "program": "our DFT code", "values": {"magnetic order": "none", "net spin moment": 0.0}, "volume_above_measured_percent": -2.8, "vCPU_hours": 0.073, "longest_run": "Our DFT code, revPBE+D3 single point with band energies (6 atoms, 432 k-points, bands at 83 k-points): 18 s on 4 vCPUs (Intel Xeon)"}, {"method": "rVV10", "program": "VASP 6.6.1", "values": {"magnetic order": "none", "net spin moment": 0.0}, "volume_above_measured_percent": 3.0}, {"method": "vdW-DF-cx", "program": "VASP 6.6.1", "values": {"magnetic order": "none", "net spin moment": 0.0}, "volume_above_measured_percent": -1.8}, {"method": "vdW-DF2", "program": "VASP 6.6.1", "values": {"magnetic order": "none", "net spin moment": 0.0}, "volume_above_measured_percent": 6.7}, {"method": "vdW-DF3-opt2", "program": "VASP 6.6.1", "values": {"magnetic order": "none", "net spin moment": 0.0}, "volume_above_measured_percent": -0.9}], "meta-GGAs": [{"method": "LAK", "program": "VASP 6.6.1", "values": {"magnetic order": "none", "net spin moment": 0.0}, "volume_above_measured_percent": 3.8}, {"method": "MS2", "program": "VASP 6.6.1", "values": {"magnetic order": "none", "net spin moment": 0.0}, "volume_above_measured_percent": -1.5}, {"method": "OFR2", "program": "VASP 6.6.1", "values": {"magnetic order": "none", "net spin moment": 0.0}, "volume_above_measured_percent": -1.5}, {"method": "revTPSS", "program": "VASP 6.6.1", "values": {"magnetic order": "none", "net spin moment": 0.0}, "volume_above_measured_percent": -1.5}, {"method": "r²SCAN", "program": "our DFT code", "values": {"magnetic order": "none", "net spin moment": 0.0}, "volume_above_measured_percent": 0.2, "vCPU_hours": 0.073, "longest_run": "Our DFT code, r²SCAN single point with band energies (6 atoms, 432 k-points, bands at 72 k-points): 19 s on 4 vCPUs (AMD EPYC 7R43)"}, {"method": "r²SCAN", "program": "VASP 6.6.1", "values": {"magnetic order": "none", "net spin moment": 0.0}, "volume_above_measured_percent": -0.1}, {"method": "r²SCAN", "program": "ABINIT 10.8.3", "values": {"magnetic order": "none", "net spin moment": 0.0}, "volume_above_measured_percent": 0.3}, {"method": "r²SCAN+D3", "program": "our DFT code", "values": {"magnetic order": "none", "net spin moment": 0.0}, "volume_above_measured_percent": -1.0, "vCPU_hours": 0.081, "longest_run": "Our DFT code, r²SCAN+D3 single point with band energies (6 atoms, 432 k-points, bands at 83 k-points): 17 s on 4 vCPUs (Intel Xeon)"}, {"method": "r²SCAN+D4", "program": "our DFT code", "values": {"magnetic order": "none", "net spin moment": 0.0}, "volume_above_measured_percent": -0.3, "vCPU_hours": 0.074, "longest_run": "Our DFT code, r²SCAN+D4 relaxation (6 atoms, 7×7×7 k-mesh, 4 steps): 14 s on 4 vCPUs (AMD EPYC)"}, {"method": "r²SCAN+rVV10", "program": "our DFT code", "values": {"magnetic order": "none", "net spin moment": 0.0}, "volume_above_measured_percent": -0.6, "vCPU_hours": 0.084, "longest_run": "Our DFT code, r²SCAN+rVV10 single point (6 atoms, 5×5×5 k-mesh, spin-polarised): 11 s on 4 vCPUs (AMD EPYC)"}, {"method": "r²SCAN-L", "program": "VASP 6.6.1", "values": {"magnetic order": "none", "net spin moment": 0.0}, "volume_above_measured_percent": 0.7}, {"method": "SCAN", "program": "VASP 6.6.1", "values": {"magnetic order": "none", "net spin moment": 0.0}, "volume_above_measured_percent": -1.4}], "hybrid functionals": [{"method": "B3LYP", "program": "our DFT code", "values": {"magnetic order": "none", "net spin moment": 0.0}, "volume_above_measured_percent": 2.1, "vCPU_hours": 2.0, "longest_run": "Our DFT code, B3LYP relaxation (6 atoms, 5×5×5 k-mesh, 5 steps): 4.4 min on 16 vCPUs (Intel Xeon)"}, {"method": "HSE06", "program": "our DFT code", "values": {"magnetic order": "none", "net spin moment": 0.0}, "volume_above_measured_percent": -0.7, "vCPU_hours": 1.2, "longest_run": "Our DFT code, HSE06 single point (6 atoms, 5×5×5 k-mesh, spin-polarised): 2.4 min on 16 vCPUs (AMD EPYC)"}, {"method": "HSE06", "program": "VASP 6.6.1", "qualified_as": {"magnetic order": "with moments that are too faint to trust"}, "values": {"magnetic order": "ferromagnetic", "net spin moment": 0.24}, "volume_above_measured_percent": -1.6}, {"method": "HSE06+D3", "program": "our DFT code", "values": {"magnetic order": "none", "net spin moment": 0.0}, "volume_above_measured_percent": -4.4, "vCPU_hours": 0.97, "longest_run": "Our DFT code, HSE06+D3 relaxation (6 atoms, 5×5×5 k-mesh, 5 steps): 86 s on 16 vCPUs (AMD EPYC)"}, {"method": "HSEsol", "program": "our DFT code", "values": {"magnetic order": "none", "net spin moment": 0.0}, "volume_above_measured_percent": -2.7, "vCPU_hours": 0.69, "longest_run": "Our DFT code, HSEsol relaxation (6 atoms, 5×5×5 k-mesh, 5 steps): 57 s on 16 vCPUs (AMD EPYC)"}, {"method": "PBE0", "program": "our DFT code", "qualified_as": {"magnetic order": "with moments that are too faint to trust"}, "values": {"magnetic order": "ferromagnetic", "net spin moment": 0.14}, "volume_above_measured_percent": -0.5, "vCPU_hours": 2.9, "longest_run": "Our DFT code, PBE0 relaxation (6 atoms, 5×5×5 k-mesh, spin-polarised, 4 steps): 7.0 min on 16 vCPUs (AMD EPYC)"}, {"method": "r²SCAN0", "program": "our DFT code", "qualified_as": {"magnetic order": "with moments that are too faint to trust"}, "values": {"magnetic order": "ferromagnetic", "net spin moment": 0.14}, "volume_above_measured_percent": -0.9, "vCPU_hours": 1.9, "longest_run": "Our DFT code, r²SCAN0 single point (6 atoms, 5×5×5 k-mesh, spin-polarised): 2.1 min on 16 vCPUs (Intel Xeon)"}, {"method": "r²SCANh", "program": "our DFT code", "values": {"magnetic order": "none", "net spin moment": 0.0}, "volume_above_measured_percent": -0.4, "vCPU_hours": 1.0, "longest_run": "Our DFT code, r²SCANh single point (6 atoms, 5×5×5 k-mesh, spin-polarised): 74 s on 16 vCPUs (AMD EPYC)"}]}, "without_a_value": [{"methods": ["PBE+U in our DFT code"], "why": "Our set-up doesn't run it: PBE+U's Hubbard U and elements' energies were fitted to oxides, and don't hold in an alloy."}]}